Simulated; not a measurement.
{"formula": "Ti5Co6Ga", "space_group": "Immm", "property": "Bader charges", "method": {"name": "r²SCAN, with Bader's analysis of the density", "program": "our DFT code", "known_error": "In our tests on over 100 crystals, our DFT code's and VASP's mean charges of an element differed by 0.01 e in the median, and by about 0.3 e at most, in perchlorates, where our DFT code's match a calculation with all the electrons."}, "notes": ["Sites are numbered by element in the order of the structure's list, and are given only where an element's atoms differ by 0.05 e or more.", "A Bader charge is not an oxidation state: in a salt it's usually smaller, and in an alloy it also counts how the atoms share the space.", "Our own script averages the atoms' charges, and gives any maximum of the density on a bond between two like atoms of a non-metal or metalloid to those atoms.", "Electrons between the atoms, as in an electride, count as an atom's unless the density has a maximum there.", "The remaining notes are on the crystal's structure and ground state.", "r²SCAN puts the magnetic metals Cr, Fe and Co too low in energy beside many of their compounds, so one that has been made can seem unstable, most of all where that element is among its competing phases.", "r²SCAN can give a metal moments that are too large, or that the real one lacks, and can choose the wrong order."], "values": {"mean_charges_e": {"Ti": 1.35, "Co": -1.1, "Ga": -0.11}, "charges_of_unlike_sites_e": {"Co1": -1.05, "Co2": -1.13}, "mean_basin_volumes_Å3": {"Ti": 9.6, "Co": 15.7, "Ga": 14.2}}, "structure": {"cell": {"a": 4.185, "b": 5.941, "c": 12.567}, "sites": [["Ti", "2a", 0, 0, 0], ["Ti", "4i", 0, 0, 0.3393], ["Ti", "4j", 0.5, 0, 0.1684], ["Co", "4h", 0, 0.2597, 0.5], ["Co", "8l", 0, 0.2458, 0.1695], ["Ga", "2d", 0.5, 0, 0.5]], "relaxed_in": "r²SCAN", "starting_structure": "a calculated one from the Alexandria database"}, "ground_state": {"method": "r²SCAN", "program": "our DFT code", "energy_above_hull_meV_per_atom": 13, "magnetic_order": "ferromagnetic"}, "run_times": {"this_property": ["Our DFT code, r²SCAN single point with Bader charges (12 atoms, 560 k-points, spin-polarised): 40 s on 16 vCPUs (AMD EPYC)."]}}